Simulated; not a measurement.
{"formula": "TiNb2Sb", "space_group": "Ama2", "property": "relaxed structure and formation energy", "method": {"name": "r²SCAN", "program": "dft", "known_error": "On compounds other than oxides and halides in our tests, it missed measured formation enthalpies by 0.06 eV per atom and volumes by 1.6% on average. Its competing phases and elements may have used any of our builds. Put on one zero, their energies agreed within 0.13 meV per atom in nine of ten, but about one magnetic run in fifty ended in another state."}, "notes": ["A learned potential took the relaxation's first steps, and DFT finished it. No distortion of lower symmetry was looked for, except any that an order of spins or orbitals brings, so the crystal may be unstable against one.", "The values with spin–orbit coupling rest on a further run, with no atom moved. All the others leave it out.", "The hull is built from a list of measured and predicted phases of these elements, in the same method. Most of those were relaxed by a learned potential and then loosely by DFT, which in a few left the potential's cell as it was.", "In our tests the cohesive energies of 22 transition metals missed by 0.4 eV per atom on average, and a compound carries its elements' errors in proportion.", "The states at the Fermi level are averaged over about 0.1 eV.", "A label such as Nb1 counts that element's sites, in the structure's order.", "The formation energy is relative to ω-Ti (lower in r²SCAN than its usual form), bcc Nb and rhombohedral Sb.", "Our list of phases has no other structure of this formula, so none was compared."], "structure": {"cell": {"a": 5.265, "b": 7.407, "c": 7.442}, "sites": [["Ti", "4b", 0.25, 0.1286, 0], ["Nb", "4a", 0, 0, 0.3848], ["Nb", "4b", 0.25, 0.3766, 0.2525], ["Sb", "4b", 0.25, 0.2569, 0.6289]], "relaxed_in": "r²SCAN", "before_relaxation": {"source": "a calculated one from the Open Quantum Materials Database", "space_group": "Ama2", "cell": {"a": 5.312, "b": 7.41, "c": 7.444}, "sites": [["Ti", "4b", 0.25, 0.129, 0], ["Nb", "4a", 0, 0, 0.3843], ["Nb", "4b", 0.25, 0.3754, 0.2509], ["Sb", "4b", 0.25, 0.2571, 0.6286]]}}, "values": {"formation_energy_eV_per_atom": -0.377, "energy_above_hull_meV_per_atom": 14, "cohesive_energy_eV_per_atom": 5.4, "band_gap_eV": 0.0, "states_at_fermi_level_per_eV_per_atom": 1.17, "unenhanced_sommerfeld_coefficient_mJ_per_K2_per_mol_of_atoms": 2.75, "density_g_per_cm3": 8.13, "volume_Å3_per_atom": 18.14, "magnetic_order": "none", "formation_energy_with_spin_orbit_eV_per_atom": -0.375, "band_gap_with_spin_orbit_eV": 0.0, "states_at_fermi_level_with_spin_orbit_per_eV_per_atom": 1.17, "dimensions_of_bonding": 3, "is_polar": true, "nearest_neighbours_Å": {"Ti–Nb": 2.62, "Nb–Nb": 2.63, "Ti–Sb": 2.92}, "neighbours": {"Ti": "8 Nb (2 at 2.62 to 2.63 and 6 at 3.17 to 3.29 Å), 4 Sb (2 at 2.92 and 2 at 2.93 Å) and 2 Ti at 3.25 Å", "Nb1": "6 Nb (2 at 2.63, 2 at 3.17 and 2 at 3.24 Å), 4 Sb (2 at 2.93 and 2 at 2.94 Å) and 4 Ti (2 at 3.17 and 2 at 3.29 Å)", "Nb2": "4 Ti (1 at 2.62, 1 at 2.63 and 2 at 3.21 Å), 4 Sb (1 at 2.94 and 3 at 2.96 Å) and 6 Nb (2 at 3.17, 2 at 3.21 and 2 at 3.24 Å)", "Sb": "4 Ti (2 at 2.92 and 2 at 2.93 Å) and 8 Nb (2 at 2.93, 3 at 2.94 and 3 at 2.96 Å) [icosahedron]"}, "lowest_mixture_of_other_formulas": [{"formula": "Nb3Sb", "space_group": "Pm-3n", "share_of_atoms": 0.667, "formation_energy_eV_per_atom": -0.364, "structure_is_from": "the Materials Project"}, {"formula": "Ti3Sb", "space_group": "Pm-3n", "share_of_atoms": 0.333, "formation_energy_eV_per_atom": -0.444, "structure_is_from": "the Materials Project"}], "energy_above_that_mixture_meV_per_atom": 14}, "notes_on_the_results": {"notes": ["The relaxed crystal is itself among the listed phases, one from OQMD.", "No lower state came from starting with parallel or opposed spins."]}, "run_times": {"relaxation_and_ground_state": ["The learned potential PET-MAD, first guess at the structure, which DFT may not use (8 atoms): 8 s on 4 vCPUs (Intel Xeon).", "r²SCAN single point (8 atoms, 54 k-points, spin-polarised): 12 s on 4 vCPUs (AMD EPYC).", "r²SCAN relaxation (8 atoms, 250 k-points, 5 steps): 12 s on 16 vCPUs (AMD EPYC).", "r²SCAN single point, 10 runs (8 atoms): from 12 s (256 k-points, light settings) to 37 s (600 k-points) on 4 vCPUs (AMD EPYC), summing to 4.3 min.", "r²SCAN single point, 6 runs (spin-polarised, light settings): from 10 s (16 atoms, 120 k-points) to 26 s (16 atoms, 128 k-points) on 16 vCPUs (AMD EPYC), summing to 1.8 min.", "r²SCAN single point with band energies (8 atoms, 320 k-points, bands at 260 k-points): 17 s on 16 vCPUs (AMD EPYC).", "r²SCAN single point with density of states (8 atoms, 128 k-points, 1,024-point k-mesh for the density of states): 29 s on 4 vCPUs (AMD EPYC).", "r²SCAN+SOC single point with density of states (8 atoms, 128 k-points, 1,024-point k-mesh for the density of states): 31 s on 16 vCPUs (AMD EPYC).", "Together these used 65 vCPU-minutes."]}}